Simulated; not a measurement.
{"formula": "SrCuScSeS2", "space_group": "Cmcm", "property": "Seebeck coefficient against doping and temperature", "of": {"carriers": "electrons"}, "method": {"name": "Boltzmann equation at a constant relaxation time, on r²SCAN's bands with spin–orbit coupling", "program": "The DFT code and BoltzTraP2 26.3.1", "known_error": "In our only tests with gaps over 1 eV in r²SCAN, on three oxides and TiCoSb, whose gaps reach 2.2 eV, it fell short of all 14 measured coefficients, typically by a third. Our checks add no k-points between the lines that a note describes, so a value can occasionally be off by several times what they show, above all where many bands cross near an edge, as in a supercell."}, "notes": ["Each mass is that of one parabolic band with as many electrons and the same conductivity or Seebeck coefficient. Those are of the electrons alone, and count the undoped crystal's own among them.", "The values without an axis are for grains of all orientations side by side.", "While one sign of carrier conducts, the coefficient depends on how the relaxation time changes with energy, and not on its length. The second set of values has scattering in proportion to the density of states, which in doped crystals missed measurements by more, nearly always falling short, and sometimes had the wrong sign.", "The highest power factor is sought among the dopings of 10¹⁷ to 10²¹ per cm³ that give the coefficient the carriers' own sign, and leave the Fermi level within 0.5 eV of the gap.", "Doping only moves the Fermi level in the static crystal's bands, which is crude at 10²¹ per cm³. Phonon drag and polarons are left out, and whether the crystal can be so doped or so heated isn't calculated.", "The remaining notes are on the crystal's structure and ground state.", "r²SCAN puts Cu's and Ag's filled d levels too high, so such a compound's gap is typically 0.6 to 1.1 eV too narrow, and can close."], "caution": "Some of these results are doubtful; see the notes after them.", "values": {"net_doping_per_cm3": [1e+18, 1e+19, 1e+20, 1e+21], "seebeck_coefficient_microvolt_per_K": {"300 K": [-501, -306, -132, -41], "600 K": [-600, -403, -215, -77], "900 K": [-581, -461, -269, -107]}, "seebeck_coefficient_with_scattering_by_density_of_states_microvolt_per_K": {"300 K": [-451, -256, -89, -19], "600 K": [-538, -341, -155, -37], "900 K": [-538, -394, -203, -58]}, "seebeck_coefficient_by_axis_microvolt_per_K": {"a": {"300 K": [-504, -309, -136, -47], "600 K": [-608, -411, -224, -86], "900 K": [-607, -473, -280, -116]}, "b": {"300 K": [-499, -303, -125, -11], "600 K": [-579, -381, -189, -32], "900 K": [-598, -424, -228, -53]}, "c": {"300 K": [-493, -297, -124, -31], "600 K": [-588, -390, -202, -56], "900 K": [-465, -442, -252, -88]}}, "conductivity_over_relaxation_time_1e18_per_ohm_m_s": {"300 K": [0.031, 0.31, 3.0, 25], "600 K": [0.029, 0.29, 2.9, 24], "900 K": [0.03, 0.27, 2.7, 23]}, "conductivity_over_relaxation_time_by_axis_1e18_per_ohm_m_s": {"a": {"300 K": [0.06, 0.6, 6.0, 56], "600 K": [0.059, 0.59, 5.9, 55], "900 K": [0.063, 0.57, 5.7, 53]}, "b": {"300 K": [0.016, 0.16, 1.5, 7.2], "600 K": [0.014, 0.14, 1.3, 6.7], "900 K": [0.012, 0.11, 1.1, 6.0]}, "c": {"300 K": [0.018, 0.18, 1.6, 11], "600 K": [0.015, 0.15, 1.5, 10], "900 K": [0.016, 0.13, 1.3, 9.2]}}, "undoped_seebeck_coefficient_microvolt_per_K": {"600 K": 10, "900 K": -6}, "undoped_seebeck_coefficient_with_scattering_by_density_of_states_microvolt_per_K": {"600 K": -94, "900 K": -122}, "undoped_seebeck_coefficient_by_axis_microvolt_per_K": {"a": {"600 K": -63, "900 K": -107}, "b": {"600 K": -604, "900 K": -443}, "c": {"600 K": 416, "900 K": 359}}, "undoped_conductivity_over_relaxation_time_1e18_per_ohm_m_s": {"600 K": 0.00023, "900 K": 0.013}, "undoped_conductivity_over_relaxation_time_by_axis_1e18_per_ohm_m_s": {"a": {"600 K": 0.00044, "900 K": 0.024}, "b": {"600 K": 7e-05, "900 K": 0.0033}, "c": {"600 K": 0.00019, "900 K": 0.011}}, "undoped_carriers_of_each_sign_per_cm3": {"600 K": 3900000000000000.0, "900 K": 2.4e+17}, "fermi_level_above_the_conduction_band_bottom_eV": {"300 K": [-0.08, -0.02, 0.06, 0.28], "600 K": [-0.23, -0.11, 0.03, 0.27], "900 K": [-0.39, -0.22, -0.03, 0.25]}, "conductivity_mass_in_electron_masses": {"300 K": [0.9, 0.9, 0.93, 1.1], "600 K": [0.96, 0.96, 0.98, 1.2], "900 K": [1.0, 1.0, 1.1, 1.2]}, "seebeck_mass_in_electron_masses": {"300 K": [1.1, 1.1, 1.1, 1.4], "600 K": [1.1, 1.1, 1.2, 1.3], "900 K": [1.2, 1.2, 1.2, 1.3]}, "highest_power_factor_over_relaxation_time_1e10_W_per_m_K2_s": {"300 K": 5.3, "600 K": 16, "900 K": 28}, "doping_at_that_power_factor_per_cm3": {"300 K": 1e+20, "600 K": 4e+20, "900 K": 6e+20}, "seebeck_coefficient_at_that_power_factor_microvolt_per_K": {"300 K": -118, "600 K": -123, "900 K": -142}, "gap_of_these_bands_eV": 1.04}, "structure": {"cell": {"a": 3.869, "b": 13.177, "c": 10.028}, "sites": [["Sr", "4c", 0, 0.2385, 0.25], ["Cu", "4c", 0, 0.5299, 0.25], ["Sc", "4a", 0, 0, 0], ["Se", "4c", 0, 0.9184, 0.25], ["S", "8f", 0, 0.3725, 0.562]], "relaxed_in": "r²SCAN", "starting_structure": "a calculated one from the Open Quantum Materials Database"}, "ground_state": {"method": "r²SCAN", "program": "dft", "energy_above_hull_meV_per_atom": 24, "magnetic_order": "none"}, "notes_on_the_results": {"notes": ["The undoped crystal's own electrons and holes change the coefficient by 10 μV/K or more up to 10¹⁸ per cm³ at 900 K, and the second set's often at heavier doping and lower temperature too. Those values hang on the gap, and on giving electrons and holes the same relaxation time. r²SCAN usually makes a gap too narrow. HSE06 gives these bands a gap of 1.68 eV.", "The bands have a gap of 1.04 eV, against a gap of 1.06 eV without spin–orbit coupling.", "Within 0.3 eV of their bottom, the conduction bands have minima at the zone-boundary point k = (0, 1, 0) (one valley). Here k is in the reciprocal axes of the conventional cell. Valleys with a barrier of under 15 meV between them count as one. Where two bands cross, the interpolation can make the crossing look like a valley.", "The sums count the calculated bands' states within 1.2 eV of the band edges, with BoltzTraP2's limit on the Fermi function's argument (fd._FD_XMAX) set to 60. For the second set, our script finds the mean squared velocity at each energy in bins of 0.005 meV, on up to eight randomly shifted k-meshes.", "BoltzTraP2 interpolated the bands from 703 k-points that symmetry leaves distinct, and misses further points near the edges by about 1 meV. The crystal's lattice planes lie up to 10.0 Å apart, so each k-point near a band edge was put on a line of 16 across the zone, at right angles to those planes. As a check, the sums were repeated with lines of half as many, and with a Fourier series that is smoother from one line to the next, each time with other random shifts. That changes the given tables of Seebeck coefficients and conductivities by 2% or less, with a coefficient's size taken as at least 86 μV/K and at most 500.", "The undoped values hang on the gap, and the coefficient above all on the assumption that electrons and holes have the same relaxation time. At 600 K the two sets disagree even in its sign, so the bands alone don't settle it. At 600 K they hold only for a perfect crystal, since a real one's defects can outnumber so few carriers. At 300 K so few carriers cross the gap that they aren't given."]}, "run_times": {"this_property": ["r²SCAN+SOC single point with band energies, 3 runs (12 atoms, 48 k-points): from 18 s (bands at 42 k-points) to 25 s (bands at 57 k-points) on 16 vCPUs (Intel Xeon), summing to 66 s.", "r²SCAN+SOC single point with band energies, 3 runs (12 atoms, 48 k-points): from 2.0 min (bands at 186 k-points) to 2.6 min (bands at 187 k-points) on 16 vCPUs (Intel Xeon), summing to 7.0 min.", "BoltzTraP2, band interpolation and Boltzmann transport, 3 runs (12 atoms, 11 bands): from 14 s (373 irreducible k-points) to 21 s (703 irreducible k-points) on 4 vCPUs (AMD EPYC), summing to 55 s.", "BoltzTraP2, band interpolation and search for valleys (12 atoms, 11 bands, 149 irreducible k-points): 2 s on 4 vCPUs (Intel Xeon).", "Together these used 2.2 vCPU-hours."]}}